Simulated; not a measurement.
{"fragment": "Mo(CH3NCH2)", "formula": "MoC2H5N", "face": "Mo₃Si(110)", "about": "Part of a network of reactions for the thermal atomic layer deposition of Mo3Si on itself. The slab was cut from the crystal at rev-vdW-DF2's lattice (a = 4.891 Å), and is 6.7 Å thick, with its lowest 44% of atoms held and Si outermost. In rev-vdW-DF2 it had the lowest surface energy of 15 endings of 5 low-index faces that aren't polar, each in its smallest cell, at chemical potentials midway between those of the film's equilibria with its two neighbouring solids. In rev-vdW-DF2's tests of this slab with Cl, CO and an adatom, a finer k-mesh than the energies' moved an energy of adsorption by up to 0.008 eV (0.5%), a wider cell (where the site was the same) by 0.005 eV (0.3%), and more held layers by 0.05 eV (3.1%), where the percentages are of those energies' mean size.", "method": "Plane-wave PAW DFT. rev-vdW-DF2 made the structures and vibrations, from starts that learned potentials proposed, and r²SCAN+rVV10, optB88-vdW and RPBE are single points on those structures. optB88-vdW is close kin to rev-vdW-DF2, so their agreement shows little, and RPBE has no dispersion, so it binds large fragments too weakly. A star marks what is adsorbed. Each fragment is alone in its cell on a clean face, where a film that grows is crowded and rough. Energies are electronic, with no zero-point energy unless they say so. The slab is Mo48Si24, with its lowest 32 atoms held, in a cell of 1.35 nm² by 25 Å, with a dipole correction. Its k-mesh is 2×2 shifted for structures and 3×3 shifted for energies, which are extrapolated from a Gaussian smearing of 0.2 eV. Each energy had a search for lower electronic states. rev-vdW-DF2's also tested for a magnet, and the other methods have spin only where it found one. Free molecules and solids were relaxed in rev-vdW-DF2 too, in cells and meshes of their own, and each method has one cutoff for them and the slab. Atoms count as bonded within 1.22 times the sum of their covalent radii plus 0.1 Å, and hollows of different stacking aren't told apart. Wavenumbers are with the slab held still, so by the reduced mass the stretch of a bond to one of its atoms is too low, by up to about half where that atom is much the lighter.", "search": "The learned potential PET-MAD relaxed 112 starts, which were made by docking it at random sites. It then tried 64 changes to the lowest. Another learned potential relaxed 144 more starts. DFT relaxed 5 of the proposed structures.", "known_errors": ["Against 9 binding energies of H, O and small molecules on Ru, Rh and Ir, derived from measurements, the mean absolute error was 0.33 eV (29% of the mean size) in rev-vdW-DF2, 0.49 (43%) in r²SCAN+rVV10, 0.33 (29%) in optB88-vdW and 0.29 (25%) in RPBE. In rev-vdW-DF2, all of them were too strong. RPBE's error is mostly that of NH₃ and two alkanes, which it binds too weakly or not at all. In rev-vdW-DF2, 7 differences between them of over 0.2 eV (0.61 on average) were 25% off, and 100% had the right sign. So rev-vdW-DF2 missed our pass mark (0.2 eV and 25%, with differences under 50% off and 85% right in sign). Trends between faces are barely tested. No measured case had a halogen, a precursor or a large ligand, or was on Mo or a compound.", "In all 26 whole reactions that were checked against tabulated enthalpies (of metal halides, carbonyls and RuO₄), all four methods put the way from the gaseous precursor to the film too far uphill, by a mean 1.6 to 1.9 eV a molecule (47% to 57% of the mean size). Their spread doesn't show this error, and how it's shared among the steps is unknown.", "A random 75 early fragments were searched again, about three times as hard and from another seed. In rev-vdW-DF2 that found a state over 0.1 eV lower (3% of a mean formation energy) in 6 of them, by at most 0.8 eV. The larger ones among them had had about 50 to 65 starts on PET-MAD, where later ones have 112."], "formation_energy_eV": {"reaction": "Mo(solid) + 2 CH4(g) + NH3(g) → Mo(CH3NCH2)* + 3 H2(g)", "rev-vdW-DF2": 2.17, "r²SCAN+rVV10": 2.5, "optB88-vdW": 2.12, "RPBE": 3.15, "range": "1.03 eV, 41% of their mean size (0.38 eV without RPBE)", "signs": "agree"}, "in_rev-vdW-DF2": {"bonded": "Mo to 3 Mo and 3 Si; N to 1 Si", "bonds_to_the_slab_Å": {"Mo1–Mo(s)": [2.37, 2.83, 2.89], "Mo1–Si(s)": [2.6, 2.73, 2.73], "N5–Si(s)": [1.87]}, "own_bonds_Å": {"Mo1–C2": 2.19, "C2–H3": 1.09, "C2–H4": 1.1, "Mo1–N5": 2.17, "C2–N5": 1.43, "N5–C6": 1.47, "C6–H7": 1.1, "C6–H8": 1.1, "C6–H9": 1.1}, "bader_charge_e": -0.35, "bader_charges_e": {"Mo1": 0.54, "C2": 0.07, "H3": 0.04, "H4": 0.02, "N5": -1.38, "C6": 0.32, "H7": 0.01, "H8": 0.02, "H9": 0.02}, "work_function_eV": {"clean": 4.7, "with_it": 4.29}, "d_band_centre_of_the_bonded_atoms_when_clean_eV": -0.36, "largest_move_of_a_slab_atom_Å": 0.2, "poses_and_their_eV_above_it_on_the_structures_mesh": [["Mo to 3 Mo and 3 Si; N to 1 Si", 0.0], ["Mo to 3 Mo and 2 Si; C to 1 Si; N to 1 Mo", 0.12], ["Mo to 3 Mo and 3 Si; C to 1 Si", 0.17], ["Mo to 3 Mo and 3 Si", 0.25]], "structure_Å": "Mo1 0.00 0.00 0.89; C2 1.37 0.47 2.53; H3 2.03 1.34 2.46; H4 0.98 0.29 3.54; N5 1.80 -0.72 1.87; C6 1.88 -1.97 2.64; H7 1.00 -2.07 3.30; H8 2.79 -1.97 3.26; H9 1.91 -2.82 1.96; Mo(s) 0.58 -1.29 -1.55; Mo(s) -1.48 0.14 -1.58; Mo(s) 1.02 1.49 -0.64; Si(s) -1.37 2.24 0.14; Si(s) 2.59 -0.53 0.18; Si(s) -1.45 -1.99 0.08"}, "run_times": ["a search for a fragment's poses with the learned potential PET-MAD (81 atoms): 730 s on 16 vCPUs (AMD EPYC).", "relaxations with a learned potential, and not DFT (81 atoms): 27 s on one shared H100.", "rev-vdW-DF2 relaxation of a slab, 6 runs (72 to 81 atoms): 31 to 604 s each on 16 vCPUs (AMD EPYC, Intel Xeon).", "rev-vdW-DF2 single point on a slab, with a search for lower electronic states, 3 runs (72 to 81 atoms): 15 to 220 s each on 16 vCPUs (AMD EPYC).", "r²SCAN+rVV10 single point on a slab, with a search for lower electronic states, 2 runs (72 to 81 atoms): 108 to 170 s each on 16 vCPUs (AMD EPYC).", "optB88-vdW single point on a slab, with a search for lower electronic states, 2 runs (72 to 81 atoms): 43 to 76 s each on 16 vCPUs (AMD EPYC).", "RPBE single point on a slab, with a search for lower electronic states, 2 runs (72 to 81 atoms): 35 to 45 s each on 16 vCPUs (AMD EPYC).", "rev-vdW-DF2 force constants of an adsorbate by finite differences in the DFT code, 2 runs (81 atoms): 463 to 930 s each on 16 vCPUs (AMD EPYC, Intel Xeon)."]}